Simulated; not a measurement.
{"material": "amorphous B₄₅N₄₀H₁₀C₅ at 2.497 g/cm³", "nominal_atomic_percent": {"B": 45.0, "C": 5.0, "H": 10.0, "N": 40.0}, "how_its_cells_were_made": "Learned potentials (NEPs) cooled 6 melts of about 108 atoms (starting temperature 3800 to 4000 K) at 8.3 to 35 K/ps, at the stated density. Of several coolings of each, the amorphous one of lowest energy was annealed by the learned potential PET-MAD. The amorphous ones were 6 from NEP89. VASP, in r²SCAN+rVV10 without spin, then relaxed each glass's atoms at 0 K. Springs hindered gas molecules from forming while it was hot. The density is an input. So fast a quench leaves far more dangling bonds than a real film has, and the composition may really crystallise or unmix.", "cell": "Number 1 of 6. One cell's values scatter about the glass's.", "atoms_in_the_cell": {"B": 48, "C": 5, "H": 11, "N": 43}, "structure": {"method": "A learned potential's quench, last relaxed in r²SCAN+rVV10 by our DFT code.", "cubic_cell_side_angstrom": 9.256, "positions_angstrom": {"B": [[7.09, 2.84, 3.5], [2.07, 0.28, 3.73], [6.08, 2.18, 5.11], [1.71, 5.83, 4.52], [5.51, 6.4, 0.33], [4.87, 4.09, 4.36], [4.7, 7.55, 2.49], [3.18, 5.27, 5.8], [0.6, 4.37, 5.71], [3.14, 0.65, 8.66], [1.27, 8.46, 7.98], [0.49, 2.64, 7.93], [5.15, 1.67, 0.48], [4.36, 4.54, 7.84], [6.86, 2.71, 1.57], [4.29, 3.45, 1.95], [8.87, 1.31, 1.48], [9.06, 7.62, 0.53], [5.64, 0.52, 3.13], [6.44, 3.17, 7.31], [7.8, 0.35, 4.28], [1.38, 2.47, 2.73], [7.94, 5.7, 1.14], [6.67, 5.24, 8.11], [0.86, 0.25, 1.66], [7.19, 8.01, 2.5], [0.13, 8.76, 5.92], [3.46, 0.62, 1.95], [2.12, 3.95, 0.35], [5.29, 6.29, 4.71], [7.61, 1.75, 8.72], [8.2, 1.42, 6.5], [7.76, 7.24, 4.85], [8.53, 4.65, 7.83], [4.24, 2.15, 6.8], [1.79, 5.31, 7.86], [2.38, 0.63, 6.28], [2.43, 3.6, 3.67], [8.12, 3.42, 2.41], [6.2, 8.62, 8.73], [3.09, 7.4, 4.45], [8.97, 5.23, 3.49], [3.62, 5.58, 1.23], [3.84, 1.36, 4.45], [2.41, 7.8, 0.84], [9.18, 6.78, 7.14], [7.27, 4.78, 5.28], [1.16, 7.4, 2.88]], "C": [[6.43, 0.84, 9.22], [5.39, 8.32, 7.37], [1.61, 5.41, 0.12], [7.46, 1.43, 0.98], [7.65, 7.32, 1.16]], "H": [[5.17, 9.15, 6.7], [0.6, 5.52, 0.48], [7.01, 2.94, 8.48], [6.01, 7.61, 6.81], [0.87, 2.27, 5.81], [4.23, 8.43, 0.87], [4.44, 7.81, 7.51], [1.97, 3.15, 6.61], [1.81, 1.94, 0.15], [6.32, 1.19, 6.84], [8.95, 3.61, 8.33]], "N": [[3.59, 8.34, 1.66], [2.28, 8.77, 8.91], [1.33, 8.98, 6.65], [2.0, 4.43, 4.87], [8.71, 4.61, 4.81], [7.23, 4.46, 6.91], [0.47, 5.36, 7.06], [7.8, 5.24, 8.98], [0.96, 3.02, 6.5], [5.89, 8.55, 2.51], [6.71, 1.31, 3.9], [2.04, 8.16, 3.71], [2.51, 6.57, 5.43], [5.46, 2.79, 1.39], [5.31, 5.5, 8.43], [1.48, 2.81, 9.02], [0.17, 7.58, 8.37], [3.38, 4.13, 1.05], [1.92, 0.98, 2.42], [2.5, 1.03, 4.88], [0.05, 2.49, 2.26], [8.7, 7.48, 5.97], [0.89, 8.02, 1.54], [4.88, 6.25, 1.61], [8.66, 0.66, 5.39], [6.74, 6.19, 4.85], [2.55, 6.33, 0.72], [8.23, 4.94, 2.3], [8.74, 1.55, 7.81], [4.68, 1.89, 5.45], [3.03, 4.94, 7.28], [0.86, 6.12, 3.41], [6.55, 7.44, 0.17], [6.82, 1.98, 6.4], [4.3, 0.99, 3.15], [3.23, 1.22, 7.3], [6.3, 3.63, 4.48], [4.56, 5.13, 5.28], [3.88, 3.68, 3.36], [4.94, 3.23, 7.51], [3.8, 1.21, 0.54], [4.42, 7.25, 3.98], [7.9, 8.26, 3.77]]}}, "density": {"method": "It's an input.", "g_per_cm3": 2.5}, "pressure": {"method": "The static pressure at that density, in r²SCAN+rVV10 by our DFT code.", "known_error": "It was within 1.5 GPa of VASP's in 19 films. It depends on the quench, and isn't a prediction of a deposited film's stress.", "gpa": 4.3}, "thermal_conductivity": {"method": "Calculated by the harmonic theory of Allen and Feldman, in r²SCAN+rVV10 without spin, by our plane-wave PAW DFT code. That relaxed the cell's atoms again at its volume, to 0.003 eV/Å, and found its force constants by perturbation theory, at 500 eV and the k-point (¼, ¼, ¼). They were interpolated to 4×4×4 wavevectors, with the long-ranged forces of the Born charges. A mode's diffusivity sums its couplings to the others by the heat flux, and we gave that sum's delta function a Gaussian's standard deviation of 2.4 meV, which is four spacings of the lower half of the modes. The modes have Bose–Einstein statistics, and the structure is frozen at every temperature. Anharmonicity, the long free paths of sound waves, any electrons' heat and a film's interfaces are left out.", "known_error": "It failed its check, and can read far too low. For 17 films of silicon nitride, silicon and carbon at room temperature, it gave a median 0.7 of the measured value, and 0.4 to 1.0 for eight in ten. It told them apart no better than one constant does. Hydrogenated silicon came out at a third of the measured value, and a bulk diamond-like carbon at under a tenth. Three carbon films read 0.8 to 1.5 at room temperature, and 0.4 to 0.9 at 100 K.", "cautions": ["Some of these results are doubtful; see the notes after them."], "at_300_k_w_per_m_k": 1.67, "along_x_y_and_z_at_300_k_w_per_m_k": [1.85, 1.48, 1.66], "by_temperature_w_per_m_k": {"100 K": 0.434, "150 K": 0.777, "200 K": 1.11, "250 K": 1.41, "300 K": 1.67, "400 K": 2.05, "500 K": 2.32, "600 K": 2.5}, "notes_on_the_results": {"cautions": ["In this cell, halving or doubling the Gaussian changes the value at 100 K by 25%."]}}, "dielectric_response": {"method": "Perturbation theory in r²SCAN+rVV10 by our DFT code, on a shifted 2×2×2 mesh, with the ions' part from the harmonic modes at Γ. One soft mode can dominate that part in a cell.", "known_error": "These weren't checked against measurements, and defect levels in a quenched cell's gap can inflate them. In 16 cells the electronic constant was a median 7% above that of a method in VASP, and the static one 11%.", "electronic_dielectric_constant": 4.74, "static_dielectric_constant": 7.18, "mean_born_charges_e": {"B": 1.97, "C": -0.99, "H": 0.09, "N": -2.11}}, "run_times": ["r²SCAN+rVV10 relaxation, perturbation theory with a field and Allen–Feldman sums in our DFT code (107 atoms): 425 s on 16 vCPUs (AMD EPYC)."]}